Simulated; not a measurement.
{"material": "amorphous SiO₂/largely crystalline HfO₂ with an oxide layer of 75% Y and 25% Sc", "family": "dipole layers between amorphous silica and largely crystalline hafnia", "design": {"dopant": "Y", "codopant": "Sc", "share": 25}, "added_cations_1e14_per_cm2": {"Sc": 1.81, "Y": 5.44}, "method": "Learned potentials made this structure. NEP89 quenched the two films, and PET-MAD relaxed them, and then, with every mass set to 25 u, melted the middle of the stack at 5000 K, held it at 3200 K for 4.5 ps, cooled it to 1400 K in 9 ps and then to 100 K, and relaxed it. r²SCAN at 500 eV (PAW, Γ point, dipole correction) then relaxed it for up to 12 steps, towards 0.12 eV/Å. Atoms tagged 0 stayed where the potentials put them, and those tagged 2 moved as one body. The undoped stacks' and crystalline oxides' values were calculated beforehand in the DFT code, with the same PAW files. A threshold shift is the vacuum step of a blank, which is the same stack with a layer of HfO₂, less this stack's.", "check_against_measurements": "This method missed its check: for six elements, differences between mean shifts were 0.32 V off, where 0.25 was allowed and predicting no change gives 0.44. That supports a large change's direction, and not its size. The other quantities are unchecked. Measured with Sc alone, in other stacks: −0.05 V for a whole film of its oxide, with fixed charge taken out (Adachi et al., ECS Transactions 11(4), 157, 2007). Measured with Y alone, in other stacks: −0.14 V for 0.1 nm of its oxide, and −0.22 V for 0.7 nm (Zheng et al., IEEE Transactions on Electron Devices, 2022).", "limits": "There is no silicon channel, gate metal or fixed charge, and the layer was put at the interface by hand. The potentials have no explicit long-range electrostatics. PET-MAD's energies favour large dipoles more than r²SCAN's do, so it probably exaggerates differences between layers. The slab's free faces can set its gap. The melt's height is fixed by an assumed volume for each oxide, which the added thickness mostly repeats.", "note": "This is one small glass. Its step scatters from glass to glass by 0.6 to 1.2 V, depending on the layer, so only the mean of many is a prediction. A state's shares are as the DFT code divides it among the atoms, and another division would give other shares.", "zero_of_the_shifts": "The blank only adds HfO₂ to HfO₂, which should shift nothing, yet its vacuum step lies 0.26 ± 0.05 V from that of the stack with no layer, for an unknown cause. So the zero of these shifts is unsure by about that much, and those from the blank were mostly more negative than the measured ones.", "threshold_shift_of_all_cells_V": {"mean": -0.371, "standard_error": 0.071, "cells": 128, "mean_from_the_stack_with_no_layer": -0.106}, "r2SCAN": {"vacuum_step_hafnia_less_silica_eV": -1.134, "slab_gap_eV": 4.448, "highest_filled_state_shares": {"O": 0.95, "Si": 0.0, "Hf": 0.04, "Y": 0.01, "Sc": 0.0}, "lowest_empty_state_shares": {"O": 0.42, "Si": 0.01, "Hf": 0.46, "Y": 0.09, "Sc": 0.03}, "threshold_shift_V": -0.492, "largest_force_left_eV_per_angstrom": 0.449, "dopants": {"Sc": {"effective_coordination_number": 4.42, "oxygen_bond_angstrom": 2.025, "share_of_its_oxygens_on_Si": 0.5, "share_of_its_oxygens_on_Hf": 0.6}, "Y": {"effective_coordination_number": 5.57, "oxygen_bond_angstrom": 2.276, "share_of_its_oxygens_on_Si": 0.4, "share_of_its_oxygens_on_Hf": 0.72}}, "Si_O_Si_bridges": 41, "oxygens_on_one_Si": 14, "O_O_bonds": 0}, "structure_from_the_learned_potentials": {"cell_angstrom": [10.5, 10.5, 29.0], "elements": "O O O Si O Si Si Si O O O O O O Si O Si Si O O O O O O Si O Si O O Si Si Si O Si O O O Si Si O O O O O O O O Si O O O Si O Si O O O O O O Si O Si O Si O Si O Si O Si O O O O O O O Hf O O O O O O Hf Hf Hf O Hf O Hf O O Hf O O O O O O O O O O Hf O O Hf O O O O Hf O Hf Hf O O O O Hf O Hf O O Hf O O O Hf Hf O O Hf Hf Hf Hf O Hf Hf O O Hf Y O O O O O O O O O O Y Y Y Sc O O Y Sc Y", "tags": "10100011111111100111100011000101010111110011101110101110000000100111000011211211212212221111122212121121122211221111222221211221111121222221222111111111111111111111", "positions_angstrom": [[4.812, 5.226, 13.958], [4.009, 0.845, 5.812], [3.754, 8.769, 10.828], [4.506, 9.771, 5.927], [3.148, 3.468, 6.279], [2.521, 4.906, 6.876], [3.705, 5.046, 9.785], [9.317, 2.937, 9.305], [7.985, 8.924, 12.425], [9.094, 7.808, 14.961], [9.665, 5.332, 14.754], [9.356, 6.755, 12.455], [3.008, 6.158, 10.721], [7.219, 6.172, 13.937], [5.983, 1.071, 13.317], [4.399, 2.02, 8.172], [7.486, 9.611, 6.118], [4.248, 2.238, 9.762], [5.24, 0.314, 16.504], [5.064, 10.44, 12.514], [7.617, 6.843, 10.495], [7.993, 0.663, 5.977], [10.472, 0.589, 6.361], [8.596, 8.468, 5.704], [4.597, 10.12, 10.937], [5.549, 6.756, 11.865], [9.773, 7.464, 6.26], [3.448, 8.718, 5.216], [9.188, 4.302, 8.389], [6.257, 9.506, 16.417], [3.411, 1.947, 6.874], [6.018, 5.599, 12.927], [0.634, 7.739, 5.37], [0.345, 4.246, 14.291], [2.069, 1.305, 7.533], [3.674, 0.9, 10.495], [0.142, 3.909, 12.754], [8.566, 7.814, 11.439], [8.853, 6.55, 13.979], [8.212, 3.178, 10.458], [2.666, 6.396, 6.168], [0.243, 10.16, 8.757], [9.465, 8.53, 10.321], [3.322, 3.509, 10.234], [1.845, 4.852, 14.716], [9.349, 5.873, 6.187], [5.808, 9.888, 9.868], [2.561, 7.688, 11.158], [1.405, 8.027, 10.03], [8.902, 1.745, 8.255], [5.714, 2.51, 10.319], [9.834, 4.478, 6.901], [5.334, 5.193, 9.888], [6.892, 2.982, 11.289], [0.182, 2.595, 10.065], [1.863, 9.152, 7.056], [10.144, 7.732, 7.837], [6.03, 9.548, 5.345], [9.42, 3.087, 6.095], [0.948, 4.583, 7.05], [9.185, 1.55, 6.655], [3.348, 5.159, 8.233], [6.046, 6.608, 10.255], [7.209, 9.273, 7.681], [2.166, 7.961, 5.941], [7.06, 1.74, 12.318], [0.1, 8.574, 9.199], [6.571, 4.299, 12.17], [1.078, 0.036, 7.417], [4.611, 9.432, 7.524], [5.838, 8.989, 8.479], [5.655, 7.423, 8.868], [8.164, 0.56, 19.248], [4.089, 4.411, 16.452], [1.552, 4.178, 23.732], [7.945, 4.113, 19.209], [5.513, 4.077, 20.122], [3.991, 0.668, 23.782], [9.664, 0.719, 17.65], [5.228, 5.879, 18.272], [1.588, 2.431, 21.775], [10.299, 2.613, 18.167], [1.551, 0.678, 23.728], [6.804, 7.672, 23.733], [0.492, 0.696, 20.186], [5.429, 4.172, 22.259], [0.181, 4.174, 22.256], [8.097, 5.921, 23.356], [0.305, 4.11, 20.214], [6.983, 2.276, 19.596], [5.752, 8.414, 15.331], [0.986, 5.888, 19.621], [5.467, 7.754, 20.133], [3.994, 4.17, 23.783], [5.429, 0.67, 22.26], [9.242, 0.673, 23.784], [7.879, 9.619, 16.58], [1.59, 9.422, 21.774], [7.678, 6.057, 17.395], [9.245, 4.172, 23.782], [0.11, 3.014, 15.33], [0.369, 7.722, 20.181], [9.56, 2.425, 21.966], [3.3, 2.07, 18.838], [5.127, 2.226, 14.112], [8.095, 9.42, 23.358], [9.565, 9.426, 21.969], [4.312, 2.42, 21.969], [6.951, 9.438, 19.703], [2.505, 6.952, 18.873], [6.839, 5.923, 21.773], [9.563, 5.923, 21.963], [3.182, 9.53, 18.638], [3.559, 3.48, 14.554], [2.32, 4.408, 18.68], [1.206, 1.216, 14.853], [8.094, 2.422, 23.359], [4.314, 9.419, 21.966], [6.84, 9.417, 21.775], [6.804, 4.174, 23.729], [1.553, 7.671, 23.726], [4.316, 3.832, 18.499], [1.59, 5.919, 21.77], [1.268, 9.47, 19.484], [0.121, 5.956, 17.723], [4.314, 5.92, 21.966], [0.178, 0.676, 22.259], [5.772, 0.634, 20.152], [1.36, 0.688, 17.902], [6.987, 3.99, 15.814], [3.276, 0.664, 17.257], [1.32, 2.464, 19.426], [9.245, 7.671, 23.779], [8.009, 7.691, 19.409], [0.181, 7.672, 22.254], [5.432, 7.67, 22.259], [2.845, 5.92, 23.355], [2.844, 2.422, 23.358], [3.994, 7.67, 23.783], [6.964, 5.893, 19.429], [2.845, 9.419, 23.357], [6.837, 2.421, 21.776], [6.801, 0.671, 23.729], [4.235, 7.767, 18.474], [2.198, 5.684, 16.757], [10.24, 9.282, 18.229], [2.418, 7.841, 12.761], [2.326, 2.402, 13.396], [8.199, 1.94, 16.935], [5.907, 8.908, 17.941], [6.922, 0.506, 14.507], [10.197, 0.25, 15.758], [2.828, 2.21, 15.969], [0.153, 0.807, 13.175], [2.586, 10.191, 15.413], [8.915, 4.053, 17.036], [5.893, 5.837, 16.01], [8.837, 9.957, 14.154], [0.813, 2.303, 11.907], [5.782, 2.538, 17.983], [3.595, 7.314, 16.401], [3.622, 8.533, 14.491], [6.487, 2.117, 16.044], [9.093, 7.713, 17.302]]}, "structure_after_r2SCAN": {"cell_angstrom": [10.5, 10.5, 29.0], "elements": "O O O Si O Si Si Si O O O O O O Si O Si Si O O O O O O Si O Si O O Si Si Si O Si O O O Si Si O O O O O O O O Si O O O Si O Si O O O O O O Si O Si O Si O Si O Si O Si O O O O O O O Hf O O O O O O Hf Hf Hf O Hf O Hf O O Hf O O O O O O O O O O Hf O O Hf O O O O Hf O Hf Hf O O O O Hf O Hf O O Hf O O O Hf Hf O O Hf Hf Hf Hf O Hf Hf O O Hf Y O O O O O O O O O O Y Y Y Sc O O Y Sc Y", "tags": "10100011111111100111100011000101010111110011101110101110000000100111000011211211212212221111122212121121122211221111222221211221111121222221222111111111111111111111", "positions_angstrom": [[4.619, 5.008, 13.597], [4.009, 0.845, 5.812], [3.674, 8.688, 10.606], [4.506, 9.771, 5.927], [3.148, 3.468, 6.279], [2.521, 4.906, 6.876], [3.734, 4.988, 9.762], [9.371, 2.924, 9.273], [7.658, 8.728, 12.187], [8.813, 7.755, 14.793], [9.446, 5.271, 14.573], [9.243, 6.701, 12.341], [3.018, 6.085, 10.696], [7.039, 6.002, 13.791], [5.798, 0.895, 13.156], [4.399, 2.02, 8.172], [7.486, 9.611, 6.118], [4.266, 2.191, 9.754], [4.715, -0.078, 15.96], [4.898, 10.215, 12.433], [7.685, 6.657, 10.269], [7.993, 0.663, 5.977], [10.472, 0.589, 6.361], [8.596, 8.468, 5.704], [4.512, 10.015, 10.83], [5.586, 6.626, 11.682], [9.773, 7.464, 6.26], [3.448, 8.718, 5.216], [9.188, 4.302, 8.389], [5.87, 9.252, 16.144], [3.411, 1.947, 6.874], [5.917, 5.412, 12.72], [0.634, 7.739, 5.37], [-0.022, 4.078, 14.057], [2.069, 1.305, 7.533], [3.658, 0.855, 10.457], [-0.39, 3.586, 12.602], [8.472, 7.702, 11.268], [8.63, 6.48, 13.822], [8.312, 2.966, 10.488], [2.666, 6.396, 6.168], [0.243, 10.16, 8.757], [9.412, 8.564, 10.29], [3.39, 3.47, 10.262], [1.519, 4.685, 14.237], [9.349, 5.873, 6.187], [5.796, 9.876, 9.852], [2.518, 7.613, 11.044], [1.333, 7.915, 9.959], [8.902, 1.745, 8.255], [5.774, 2.396, 10.211], [9.834, 4.478, 6.901], [5.368, 5.088, 9.734], [6.932, 2.791, 11.222], [0.281, 2.583, 9.926], [1.863, 9.152, 7.056], [10.144, 7.732, 7.837], [6.03, 9.548, 5.345], [9.42, 3.087, 6.095], [0.948, 4.583, 7.05], [9.185, 1.55, 6.655], [3.348, 5.159, 8.233], [6.098, 6.481, 10.112], [7.209, 9.273, 7.681], [2.166, 7.961, 5.941], [6.978, 1.504, 12.223], [0.064, 8.571, 9.183], [6.594, 4.127, 12.046], [1.078, 0.036, 7.417], [4.611, 9.432, 7.524], [5.838, 8.989, 8.479], [5.655, 7.423, 8.868], [7.672, 0.251, 19.152], [3.597, 4.413, 15.987], [0.917, 3.849, 23.274], [7.314, 3.856, 18.878], [4.902, 3.797, 19.643], [3.356, 0.34, 23.324], [9.096, 0.445, 17.488], [4.684, 5.695, 17.869], [0.952, 2.102, 21.318], [9.636, 2.341, 17.892], [0.916, 0.349, 23.271], [6.169, 7.343, 23.275], [-0.079, 0.31, 19.662], [4.794, 3.843, 21.801], [-0.454, 3.845, 21.799], [7.462, 5.592, 22.899], [-0.174, 3.842, 19.754], [6.366, 1.957, 19.055], [5.556, 8.089, 15.065], [0.486, 5.618, 19.178], [4.892, 7.416, 19.732], [3.359, 3.842, 23.325], [4.793, 0.341, 21.802], [8.607, 0.344, 23.327], [7.422, 9.443, 16.634], [0.954, 9.093, 21.317], [7.19, 5.825, 17.094], [8.61, 3.844, 23.325], [-0.196, 2.993, 15.254], [-0.338, 7.39, 19.736], [8.925, 2.096, 21.509], [2.673, 2.069, 18.671], [4.849, 2.051, 13.795], [7.46, 9.091, 22.9], [8.93, 9.097, 21.511], [3.677, 2.091, 21.512], [6.438, 9.181, 19.308], [1.825, 7.107, 18.59], [6.204, 5.594, 21.316], [8.928, 5.594, 21.506], [2.728, 9.447, 18.325], [3.236, 3.343, 14.213], [1.903, 4.559, 18.125], [0.81, 1.102, 14.887], [7.459, 2.094, 22.902], [3.679, 9.09, 21.509], [6.205, 9.088, 21.318], [6.168, 3.846, 23.272], [0.918, 7.342, 23.268], [3.724, 3.723, 18.007], [0.955, 5.59, 21.313], [0.841, 8.983, 19.108], [-0.409, 5.724, 17.34], [3.679, 5.591, 21.509], [-0.457, 0.347, 21.802], [5.148, 0.335, 19.652], [0.955, 0.77, 17.337], [6.53, 3.731, 15.595], [2.985, 0.643, 17.117], [0.711, 2.091, 19.089], [8.61, 7.342, 23.321], [7.454, 7.43, 19.097], [-0.454, 7.343, 21.797], [4.797, 7.341, 21.802], [2.21, 5.591, 22.897], [2.209, 2.093, 22.9], [3.359, 7.341, 23.325], [6.366, 5.65, 19.079], [2.21, 9.09, 22.899], [6.202, 2.092, 21.319], [6.166, 0.342, 23.272], [3.679, 7.601, 18.099], [1.649, 5.663, 16.205], [9.986, 9.046, 17.694], [2.352, 7.857, 12.623], [1.927, 2.186, 13.242], [7.382, 1.705, 17.141], [5.328, 8.69, 17.609], [6.675, 0.32, 14.39], [9.524, 0.359, 15.539], [2.628, 2.119, 15.709], [-0.127, 0.546, 13.096], [2.116, 10.084, 15.262], [8.411, 3.848, 16.826], [5.467, 5.707, 15.68], [8.611, 9.849, 13.799], [0.488, 2.035, 11.823], [4.873, 2.094, 17.494], [3.154, 7.244, 16.082], [3.422, 8.69, 14.331], [5.978, 1.887, 15.777], [8.63, 7.464, 17.101]]}, "run_times": ["melt and quench of 2 cells with the learned potential PET-MAD, 64 runs (164 atoms): 2,374 to 6,176 s each on 4 vCPUs (AMD EPYC, Intel Xeon).", "r²SCAN relaxation, 128 runs (164 atoms): 116 to 1,543 s each on 16 vCPUs (AMD EPYC, Intel Xeon).", "HSE06 single point, 4 runs (164 atoms): 417 to 856 s each on 16 vCPUs (AMD EPYC, Intel Xeon)."]}